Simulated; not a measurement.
{"formula": "ZrIn3", "space_group": "I4/mmm", "property": "plasma frequency and Fermi velocity", "method": {"name": "r²SCAN", "program": "The DFT code and BoltzTraP2 26.3.1", "known_error": "In our tests on 28 metals, its plasma frequencies missed the measured ones by 13% in the median and were mostly too high, most of all in the magnets Fe and FeSn, at 1.7 and 2.6 times the measured."}, "notes": ["BoltzTraP2 interpolated the bands from 264 irreducible k-points. The sums over the Fermi surface are at 300 K, without spin–orbit coupling. The plasma frequency is Drude's, unscreened. All electrons are taken to have one mean free path λ, which isn't calculated. Correlations that make electrons heavier are left out."], "structure": {"cell": {"a": 4.321, "c": 19.089}, "sites": [["Zr", "4e", 0, 0, 0.1191], ["In", "4c", 0, 0.5, 0], ["In", "4d", 0, 0.5, 0.25], ["In", "4e", 0, 0, 0.3764]], "relaxed_in": "r²SCAN", "starting_structure": "a calculated one from the Materials Project"}, "values": {"plasma_frequency_eV": 4.12, "rms_fermi_velocity_1e5_m_per_s": 7.19, "resistivity_times_mean_free_path_1e-16_ohm_m2": 22.5, "lowest_plasma_frequency_eV": 2.95, "highest_plasma_frequency_eV": 4.6, "resistivity_times_mean_free_path_along_best_axis_1e-16_ohm_m2": 18.4, "resistivity_times_mean_free_path_along_worst_axis_1e-16_ohm_m2": 40.7}, "ground_state": {"method": "r²SCAN", "program": "dft", "energy_above_hull_meV_per_atom": 0, "magnetic_order": "none"}, "notes_on_the_results": {"notes": ["The plasma frequency is 4.60 eV in the ab plane and 2.95 along c, with a root mean square of 4.12.", "The resistivity times λ is 18.4 × 10⁻¹⁶ Ω m² in the ab plane and 40.7 along c, with a harmonic mean of 22.5."]}, "run_times": {"this_property": ["r²SCAN single point with band energies, 2 runs (8 atoms, 243 k-points): 13 s (bands at 60 k-points) and 16 s (bands at 108 k-points) on 4 vCPUs (AMD EPYC).", "r²SCAN single point with band energies, 3 runs (8 atoms, 243 k-points): from 10 s (bands at 264 k-points) to 11 s (bands at 320 k-points) on 16 vCPUs (AMD EPYC), summing to 32 s.", "BoltzTraP2, band interpolation and Boltzmann transport, 3 runs (8 atoms, 4 bands): from 6 s (264 irreducible k-points) to 8 s (108 irreducible k-points) on 4 vCPUs (AMD EPYC), summing to 21 s.", "Together these used 12 vCPU-minutes."]}}